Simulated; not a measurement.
{"stack_from_the_bottom_up": "Cu(111) | 4 atomic planes of NiAl(110) | Cu(111)", "subject": "The electrical resistance and the adhesion of a thin crystalline layer between two conductors, as at the floor of a via in a chip's wiring.", "series": ["Conductors on both sides of 4 atomic planes of NiAl(110) (what changes is the conductor, and with it the match of the lattices)", "Liners between two crystals of Cu(111) (what changes is the liner, which is one sheet, a film of about 1 nm, or a few such films)"], "method": {"structure": "Plane-wave PAW r²SCAN in our DFT code, at 0 K, with a smooth cutoff centred on 480 eV and no spin–orbit coupling. The slab has 224 atoms and 90 Å², with vacuum beyond it and a dipole correction. Its crystals share one plane lattice, at which each bulk was relaxed along the normal. Each lead's outer planes keep that bulk's spacing, and the upper ones move as one block. The rest was relaxed with 10 k-points in the plane and 0.2 eV of Gaussian smearing, without spin.", "search": "The learned potentials PET-MAD-XS and PET-MAD proposed forms, in 360 relaxations and short anneals. Those varied each crystal's translation and twin, and the number of each lead's atoms at its face (by whole formula units), which come from or go to its bulk. 2 of 2 independent searches ended within 0.01 J/m² of PET-MAD's lowest. r²SCAN relaxed 7 forms, and the lowest that kept both leads' crystals whole is given. The faces, their terminations and orientation, and the repeat were chosen, and not searched. The interfaces were kept sharp, so mixing and reaction weren't tried.", "resistance": "Landauer transmission at zero bias between two semi-infinite perfect crystals, from plane-wave PAW DFT in our DFT code, in r²SCAN, PBEsol and LAK (the meta-GGA of Lebeda, Aschebrock and Kümmel), all on one structure. The junction's potential comes from a slab of 384 atoms, with about 15 Å or more of each crystal, k-points that span 38 Å or more, a Gaussian smearing of 0.1 eV and no search for lower electronic states. Each crystal's potential comes from a bulk run of its own. The plane waves fade out smoothly around 480 eV in r²SCAN, 360 eV in PBEsol and 570 eV in LAK. The conductance per area, G, is averaged over the electrons' energies at 300 K, with the atoms at rest, and is summed over 58 inequivalent k-points in r²SCAN, on a fixed mesh of 14×8. With G₁ and G₂ the perfect crystals' ballistic conductances, the specific resistance is 1/G − (1/G₁ + 1/G₂)/2, a formula that takes the arriving electrons' directions to be randomised. 1 fΩ m² is 10⁻¹⁵ Ω m².", "adhesion": "The work of adhesion parts two materials. A bare lead is left with a perfect, pure face, for which any atoms come from or go to its bulk, and a film stays on its other side. The stack has the same layers from both ends, so only its upper side was parted. Each half keeps the stack's plane lattice, and was shaken and relaxed by r²SCAN, with no search for reconstructions. The energies are single points with 22 k-points and 0.15 eV of smearing, extrapolated to none, each with a search for lower electronic states, which tries other magnetic orders in r²SCAN only. PBEsol and RPBE use r²SCAN's structures, scaled evenly to their own mean volume of the two leads."}, "checks_and_errors": {"resistance": "This method missed its lab check. On sharp joins of 27 pairs of elemental metals, the main method differed from the resistances measured in cold, mostly sputtered multilayers by a factor of 1.8 on average, with 16 too high, and several off by over threefold. A magnet counted by a quarter of the sum of its two spins' resistances. Without the 4 pairs that mix most in those samples the mean factor was 1.6. Where two pairs' measurements differ by over 75%, it ordered them rightly 83% of the time. Through a layer of h-BN it was many orders of magnitude under the one measurement, whose transferred sheet may not have been in clean contact. We found no usable measurement for a conducting liner, a residue or a compound's join. As a second code, SIESTA with TBtrans repeated 88 of our smaller junctions in PBEsol, on the same structures and by the same formula. Of those, 53 had a liner or residue, and 81 were drawn at random. It gave no result on 2 more. It hadn't finished 2 more. Our DFT code's whole resistance differed from SIESTA's by a median 1.9%, and by at most 17%.", "adhesion": "Works of adhesion missed our lab check, on 12 similar pairs, nearly all with Cu. Clean cells at 0 K differed from the measurements, most of which were made hot, by 99% of their size on average (10 too high).", "our_tests_of_these_stacks": "In 12 stacks, longer leads with refined k-points moved the resistance by under 4%, but by 9% through graphene. In eight, denser k-points moved the work by under 1%. Relaxing 4 Å more of each lead moved the work by up to 3%, and the resistance by up to 4% in six joins and by 5, 9 and 21% through three crystalline films. In 11 such stacks drawn at random, a search of twice the effort from another seed found a form over 0.01 J/m² lower once, by 0.08 J/m². The match matters more: Mo(001) | TiN(001) | Mo(001) had about three times the resistance and twice the adhesion with Mo[100] along TiN[110], atom for atom, as with their cube axes aligned, at 8:9 cells.", "limits": "The film has no vacancies or grain boundaries, and its atoms are at rest, so it lacks a real film's own resistivity, and its resistance needn't rise with its thickness. A real liner is often amorphous, off its formula or oxidised. A small repeat has no widely spaced misfit dislocations, and fixes the crystals' orientation and strain."}, "layers_in_r²SCAN": {"lower Cu": {"crystal": "fcc", "surface_cells": 16, "principal_strains_in_the_plane_percent": [1.7, -0.1], "strain_along_the_normal_percent": -0.6}, "NiAl": {"crystal": "CsCl type", "surface_cells": 8, "principal_strains_in_the_plane_percent": [0.3, -3.3], "height_from_its_lowest_atom_to_its_highest_A": 6.25, "mean_and_largest_distance_of_an_atom_from_its_crystal's_site_A": [0.08, 0.18], "least_angle_between_its_closest_rows_and_those_of_the_crystal_below_deg": 10}, "upper Cu": {"crystal": "fcc", "surface_cells": 16, "principal_strains_in_the_plane_percent": [1.7, -0.1], "strain_along_the_normal_percent": -0.6, "least_angle_between_its_closest_rows_and_those_of_the_crystal_below_deg": 10, "orientation": "the lower lead's"}, "atoms_added_to_the_lower_and_the_upper_lead's_perfect_face": [0, 0]}, "resistance": {"by_method": {"r²SCAN": {"specific_resistance_fOhm_m2": 0.494, "conductance_per_fOhm_m2": 0.7182, "perfect_crystal's_ballistic_conductance_per_fOhm_m2": 1.11, "percent_of_channels_reflected": 35.5, "change_in_the_resistance_on_every_other_k_point_percent": -0.7}, "PBEsol": {"specific_resistance_fOhm_m2": 0.475, "conductance_per_fOhm_m2": 0.7277, "perfect_crystal's_ballistic_conductance_per_fOhm_m2": 1.11, "percent_of_channels_reflected": 34.5, "change_in_the_resistance_on_every_other_k_point_percent": -1.3}, "LAK": {"specific_resistance_fOhm_m2": 0.521, "conductance_per_fOhm_m2": 0.7046, "perfect_crystal's_ballistic_conductance_per_fOhm_m2": 1.11, "percent_of_channels_reflected": 36.7, "change_in_the_resistance_on_every_other_k_point_percent": -0.7}}, "range_across_methods_as_percent_of_their_mean": 9.3, "what_it_adds_to_a_via_of_10_by_10_nm_in_r²SCAN_ohm": 4.94}, "adhesion": {"NiAl | upper Cu": {"work_of_adhesion_J_m2": {"r²SCAN": 2.73, "PBEsol": 2.88, "RPBE": 2.09}, "work_functions_of_the_parted_faces_in_r²SCAN_eV": {"lower half": 4.8, "upper half": 4.81}}}, "bonds_and_charges_in_r²SCAN": {"lower Cu | NiAl": {"spacing_of_the_two_first_layers_A": 2.17, "their_ranges_of_heights_A": [0.25, 0.19], "pairs_of_the_two_materials": {"Cu-Al": {"shortest_A": 2.37, "within_3.04_A": {"per_nm2": 25.6, "mean_A": 2.63}}, "Cu-Ni": {"shortest_A": 2.37, "within_3.14_A": {"per_nm2": 25.6, "mean_A": 2.68}}}, "atoms_at_the_interface": {"lower Cu": {"Cu": {"atoms": 16, "mean_bader_charge_e": -0.17}}, "NiAl": {"Ni": {"atoms": 8, "mean_bader_charge_e": -1.63}, "Al": {"atoms": 8, "mean_bader_charge_e": 1.89}}}}, "NiAl | upper Cu": {"spacing_of_the_two_first_layers_A": 2.17, "their_ranges_of_heights_A": [0.22, 0.28], "pairs_of_the_two_materials": {"Al-Cu": {"shortest_A": 2.37, "within_3.04_A": {"per_nm2": 25.6, "mean_A": 2.62}}, "Ni-Cu": {"shortest_A": 2.38, "within_3.14_A": {"per_nm2": 26.7, "mean_A": 2.69}}}, "atoms_at_the_interface": {"NiAl": {"Ni": {"atoms": 8, "mean_bader_charge_e": -1.63}, "Al": {"atoms": 8, "mean_bader_charge_e": 1.88}}, "upper Cu": {"Cu": {"atoms": 16, "mean_bader_charge_e": -0.17}}}}, "the leads' deeper relaxed planes": {"lower Cu": {"Cu": {"atoms": 32, "mean_bader_charge_e": 0.0}}, "upper Cu": {"Cu": {"atoms": 32, "mean_bader_charge_e": 0.0}}}, "net_bader_charge_e_per_nm2": {"lower Cu": -3.0, "NiAl": 6.0, "upper Cu": -3.0}}, "structure": {"about": "The relaxed slab. Its first 32 atoms and its next 32 are perfect crystal, which the lower and the upper lead continue.", "cell_A": [[6.7979, 0.0, 0.0], [-2.0536, 13.2368, 0.0], [0.0, 0.0, 40.0]], "atoms_A": [["Cu", 4.721, 5.527, 8.553], ["Cu", 5.186, 8.009, 8.553], ["Cu", -1.147, 10.491, 8.553], ["Cu", -0.683, 12.972, 8.553], ["Cu", 1.836, 2.218, 8.553], ["Cu", 2.3, 4.699, 8.553], ["Cu", 2.765, 7.181, 8.553], ["Cu", 3.23, 9.663, 8.553], ["Cu", 3.694, 12.145, 8.553], ["Cu", 6.213, 1.39, 8.553], ["Cu", -0.121, 3.872, 8.553], ["Cu", 0.344, 6.354, 8.553], ["Cu", 0.809, 8.836, 8.553], ["Cu", 1.273, 11.318, 8.553], ["Cu", 3.792, 0.563, 8.553], ["Cu", 4.256, 3.045, 8.553], ["Cu", 4.202, 6.908, 6.5], ["Cu", 4.667, 9.39, 6.5], ["Cu", -1.667, 11.872, 6.5], ["Cu", 0.852, 1.117, 6.5], ["Cu", 1.316, 3.599, 6.5], ["Cu", 1.781, 6.081, 6.5], ["Cu", 2.246, 8.563, 6.5], ["Cu", 2.71, 11.045, 6.5], ["Cu", 5.229, 0.29, 6.5], ["Cu", 5.693, 2.772, 6.5], ["Cu", -0.64, 5.254, 6.5], ["Cu", -0.175, 7.736, 6.5], ["Cu", 0.29, 10.218, 6.5], ["Cu", 0.754, 12.699, 6.5], ["Cu", 3.273, 1.945, 6.5], ["Cu", 3.737, 4.426, 6.5], ["Cu", 0.108, 1.567, 31.291], ["Cu", 0.573, 4.049, 31.291], ["Cu", 1.037, 6.531, 31.291], ["Cu", 1.502, 9.013, 31.291], ["Cu", 1.967, 11.495, 31.291], ["Cu", 4.485, 0.74, 31.291], ["Cu", 4.95, 3.222, 31.291], ["Cu", 5.414, 5.704, 31.291], ["Cu", -0.919, 8.186, 31.291], ["Cu", -0.454, 10.667, 31.291], ["Cu", 0.011, 13.149, 31.291], ["Cu", 2.529, 2.394, 31.291], ["Cu", 2.994, 4.876, 31.291], ["Cu", 3.458, 7.358, 31.291], ["Cu", 3.923, 9.84, 31.291], ["Cu", 4.388, 12.322, 31.291], ["Cu", 0.627, 0.185, 33.344], ["Cu", 1.092, 2.667, 33.344], ["Cu", 1.557, 5.149, 33.344], ["Cu", 2.021, 7.631, 33.344], ["Cu", 2.486, 10.113, 33.344], ["Cu", 2.951, 12.595, 33.344], ["Cu", 5.469, 1.84, 33.344], ["Cu", 5.934, 4.322, 33.344], ["Cu", -0.4, 6.804, 33.344], ["Cu", 0.065, 9.286, 33.344], ["Cu", 0.53, 11.768, 33.344], ["Cu", 3.048, 1.013, 33.344], ["Cu", 3.513, 3.495, 33.344], ["Cu", 3.977, 5.977, 33.344], ["Cu", 4.442, 8.458, 33.344], ["Cu", 4.907, 10.94, 33.344], ["Cu", 6.125, 1.377, 14.762], ["Cu", -0.119, 3.842, 14.735], ["Cu", 0.518, 6.278, 14.702], ["Cu", 0.963, 8.775, 14.712], ["Cu", 1.316, 11.228, 14.754], ["Cu", 3.65, 0.498, 14.716], ["Cu", 4.169, 2.972, 14.708], ["Cu", 4.872, 5.451, 14.565], ["Cu", 5.405, 7.969, 14.667], ["Cu", -1.017, 10.487, 14.657], ["Cu", -0.761, 13.028, 14.689], ["Cu", 1.771, 2.283, 14.728], ["Cu", 2.436, 4.808, 14.644], ["Cu", 3.026, 7.254, 14.756], ["Cu", 3.421, 9.711, 14.744], ["Cu", 3.686, 12.181, 14.811], ["Cu", 5.723, 2.763, 12.678], ["Cu", -0.512, 5.242, 12.602], ["Cu", -0.052, 7.711, 12.627], ["Cu", 0.373, 10.183, 12.636], ["Cu", 0.758, 12.654, 12.662], ["Cu", 3.275, 1.912, 12.65], ["Cu", 3.806, 4.397, 12.602], ["Cu", 4.317, 6.9, 12.619], ["Cu", 4.756, 9.373, 12.639], ["Cu", -1.651, 11.862, 12.667], ["Cu", 0.853, 1.128, 12.655], ["Cu", 1.374, 3.61, 12.66], ["Cu", 1.908, 6.114, 12.624], ["Cu", 2.363, 8.567, 12.664], ["Cu", 2.768, 11.041, 12.692], ["Cu", 5.233, 0.278, 12.688], ["Cu", 5.255, 4.138, 10.591], ["Cu", 5.726, 6.624, 10.578], ["Cu", -0.625, 9.102, 10.591], ["Cu", -0.183, 11.58, 10.599], ["Cu", 2.332, 0.822, 10.603], ["Cu", 2.815, 3.304, 10.59], ["Cu", 3.307, 5.796, 10.58], ["Cu", 3.757, 8.277, 10.591], ["Cu", 4.202, 10.76, 10.603], ["Cu", 6.708, 0.004, 10.611], ["Cu", 0.389, 2.493, 10.602], ["Cu", 0.894, 4.975, 10.586], ["Cu", 1.348, 7.461, 10.584], ["Cu", 1.799, 9.937, 10.602], ["Cu", 2.241, 12.413, 10.615], ["Cu", 4.764, 1.659, 10.611], ["Ni", 2.464, 11.548, 16.928], ["Ni", 2.399, 1.557, 16.944], ["Ni", 0.046, 4.976, 16.919], ["Ni", 4.544, 8.302, 16.888], ["Ni", 0.077, 0.011, 16.909], ["Ni", 4.677, 3.347, 16.996], ["Ni", 2.229, 6.488, 16.898], ["Ni", 0.107, 9.906, 16.85], ["Al", 4.661, 0.834, 16.876], ["Al", 2.344, 4.018, 16.89], ["Al", 0.018, 7.454, 16.802], ["Al", 4.666, 10.767, 16.814], ["Al", 0.123, 2.469, 16.867], ["Al", 4.539, 5.818, 16.882], ["Al", 2.318, 9.039, 16.825], ["Al", 0.254, 12.361, 16.804], ["Ni", 1.369, 13.198, 18.89], ["Ni", 1.217, 3.271, 18.942], ["Ni", 5.737, 6.628, 18.87], ["Ni", 3.513, 9.9, 18.862], ["Ni", 5.744, 1.649, 18.942], ["Ni", 3.476, 4.932, 18.929], ["Ni", 1.2, 8.237, 18.848], ["Ni", -0.954, 11.561, 18.843], ["Al", 3.48, 2.449, 18.937], ["Al", 1.201, 5.751, 18.928], ["Al", -1.036, 9.092, 18.853], ["Al", 3.612, 12.398, 18.899], ["Al", 5.765, 4.142, 18.953], ["Al", 3.457, 7.412, 18.876], ["Al", 1.272, 10.716, 18.867], ["Al", 1.18, 0.798, 18.925], ["Ni", 2.3, 1.619, 20.994], ["Ni", 0.13, 4.934, 21.003], ["Ni", 4.65, 8.269, 20.898], ["Ni", 2.395, 11.542, 20.907], ["Ni", 4.632, 3.292, 20.978], ["Ni", 2.386, 6.563, 20.952], ["Ni", 0.106, 9.898, 20.904], ["Ni", 6.779, -0.008, 20.975], ["Al", 2.377, 4.094, 20.984], ["Al", 0.114, 7.417, 20.912], ["Al", 4.66, 10.748, 20.905], ["Al", 4.537, 0.797, 20.954], ["Al", 4.671, 5.786, 20.945], ["Al", 2.36, 9.048, 20.895], ["Al", 0.157, 12.373, 20.921], ["Al", 0.074, 2.464, 20.984], ["Ni", 1.257, 3.245, 23.001], ["Ni", -0.926, 6.655, 22.95], ["Ni", 3.448, 9.912, 22.834], ["Ni", 1.268, 13.148, 22.917], ["Ni", 3.61, 4.938, 22.927], ["Ni", 1.25, 8.159, 22.911], ["Ni", -1.053, 11.599, 22.925], ["Ni", 5.698, 1.662, 22.936], ["Al", 1.325, 5.697, 23.032], ["Al", -1.036, 9.138, 22.969], ["Al", 3.486, 12.392, 22.978], ["Al", 3.492, 2.429, 23.011], ["Al", 3.574, 7.433, 22.935], ["Al", 1.195, 10.678, 22.974], ["Al", 1.116, 0.801, 23.054], ["Al", 5.819, 4.135, 23.029], ["Cu", 5.158, 5.673, 25.087], ["Cu", -1.053, 8.104, 25.153], ["Cu", -0.407, 10.615, 25.095], ["Cu", 0.057, 13.077, 25.114], ["Cu", 2.366, 2.359, 25.166], ["Cu", 2.744, 4.859, 25.156], ["Cu", 3.294, 7.355, 25.29], ["Cu", 3.996, 9.858, 25.149], ["Cu", 4.508, 12.359, 25.158], ["Cu", 0.032, 1.662, 25.14], ["Cu", 0.393, 4.143, 25.153], ["Cu", 0.866, 6.663, 25.182], ["Cu", 1.541, 9.104, 25.109], ["Cu", 2.085, 11.555, 25.081], ["Cu", 4.478, 0.762, 25.014], ["Cu", 4.769, 3.212, 25.094], ["Cu", 5.807, 4.33, 27.189], ["Cu", -0.54, 6.787, 27.217], ["Cu", 0.004, 9.28, 27.164], ["Cu", 0.521, 11.76, 27.172], ["Cu", 3.018, 1.015, 27.16], ["Cu", 3.411, 3.5, 27.194], ["Cu", 3.854, 5.962, 27.231], ["Cu", 4.37, 8.475, 27.232], ["Cu", 4.901, 10.963, 27.199], ["Cu", 0.62, 0.232, 27.184], ["Cu", 1.004, 2.712, 27.213], ["Cu", 1.43, 5.188, 27.219], ["Cu", 1.901, 7.664, 27.251], ["Cu", 2.46, 10.143, 27.177], ["Cu", 2.942, 12.627, 27.161], ["Cu", 5.395, 1.858, 27.167], ["Cu", -0.419, 2.952, 29.245], ["Cu", 0.029, 5.428, 29.259], ["Cu", 0.485, 7.914, 29.255], ["Cu", 0.988, 10.393, 29.236], ["Cu", 1.466, 12.881, 29.228], ["Cu", 3.969, 2.123, 29.239], ["Cu", 4.417, 4.602, 29.257], ["Cu", 4.867, 7.087, 29.263], ["Cu", -1.434, 9.578, 29.251], ["Cu", -0.951, 12.063, 29.238], ["Cu", 1.563, 1.307, 29.244], ["Cu", 2.004, 3.789, 29.253], ["Cu", 2.45, 6.266, 29.268], ["Cu", 2.928, 8.754, 29.256], ["Cu", 3.416, 11.233, 29.236], ["Cu", 5.938, 0.476, 29.233]]}, "run_times": ["r²SCAN relaxation of a bulk crystal, in our DFT code, 2 runs (1 to 2 atoms): 4 to 6 s each on 8 vCPUs (AMD EPYC).", "r²SCAN relaxation of the bulk crystals on their common plane lattice, in our DFT code (1 atoms): 266 s on 16 vCPUs (Intel Xeon).", "search for the stack's forms with the learned potentials PET-MAD-XS and PET-MAD, 2 runs (224 atoms): 963 to 1,317 s each on 16 vCPUs (AMD EPYC, Intel Xeon).", "r²SCAN relaxation of the stack, in our DFT code, 7 runs (222 to 225 atoms): 31 to 57 s each on one H100.", "r²SCAN single point of a strained bulk crystal, in our DFT code (1 atoms): 56 s on 16 vCPUs (AMD EPYC).", "r²SCAN single point, in our DFT code, 2 runs (144 to 224 atoms): 78 to 109 s each on one H100.", "r²SCAN relaxation of one of the parted halves, in our DFT code (144 atoms): 30 s on one H100.", "PBEsol relaxation of a bulk crystal, in our DFT code (1 atoms): 4 s on 8 vCPUs (AMD EPYC).", "PBEsol single point, in our DFT code, 2 runs (144 to 224 atoms): 46 to 55 s each on one H100.", "RPBE relaxation of a bulk crystal, in our DFT code (1 atoms): 7 s on 8 vCPUs (AMD EPYC).", "RPBE single point, in our DFT code, 3 runs (80 to 224 atoms): 26 to 68 s each on one H100.", "r²SCAN relaxation of one of the parted halves, in our DFT code (80 atoms): 166 s on 16 vCPUs (Intel Xeon).", "r²SCAN single point, in our DFT code (80 atoms): 1,363 s on 16 vCPUs (AMD EPYC).", "PBEsol single point, in our DFT code (80 atoms): 1,400 s on 16 vCPUs (Intel Xeon).", "RPBE single point, in our DFT code, in which at least one calculation stopped for want of memory: 325 s on 16 vCPUs (AMD EPYC).", "r²SCAN transmission in our DFT code (384 atoms): 221 s on one H100.", "PBEsol transmission in our DFT code (384 atoms): 141 s on one H100.", "LAK transmission in our DFT code (384 atoms): 235 s on one H100."]}